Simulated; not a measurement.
{"formula": "Sr2Co2O5", "space_group": "Cm", "property": "refractive index and optical absorption", "method": {"name": "r²SCAN+U by independent particles, moved to HSE06's gap, without excitons, local fields, phonons or spin–orbit coupling", "program": "dft", "known_error": "We have no test on magnets, and in our tests on 54 other crystals with direct gaps over 1.2 eV, it missed the refractive index measured below the gap by 3% on average."}, "notes": ["In a magnet one shift for all transitions is crude, and those within an ion's own shell, which colour many such crystals, are missing.", "The onsets share the error of HSE06's gap. In our tests on 44 magnetic insulators of 3d metals, HSE06 missed the measured gap, mostly an edge of absorption, by 0.7 eV on average, and was usually too wide.", "Coordinates of k are in the reciprocal axes of the conventional cell.", "The remaining notes are on the crystal's structure and ground state.", "In our tests on oxides, the gap in r²SCAN with a U missed measured ones by 0.5 eV on average, and was about as often too wide as too narrow.", "r²SCAN+U can choose the wrong magnetic order, or give one to a crystal that really has none."], "caution": "The crystal's structure or ground state is in some doubt; see the notes after the results.", "structure": {"cell": {"a": 8.006, "b": 7.677, "c": 5.596, "beta": 133.46}, "sites": [["Sr", "4b", 0, 0.2483, 0], ["Co", "2a", 0.0394, 0, 0.5343], ["Co", "2a", 0.4659, 0, 0.4494], ["O", "2a", 0.2402, 0, 0.9932], ["O", "2a", 0.3071, 0, 0.5817], ["O", "2a", 0.7589, 0, 0.6625], ["O", "4b", 0.4299, 0.2834, 0.3896]], "relaxed_in": "r²SCAN+U (U = 2.3 eV on Co)", "starting_structure": "a calculated one from the Materials Project"}, "values": {"refractive_index_at_long_wavelengths": 2.07, "electronic_permittivity": 4.29, "refractive_index_at_589_nm": 2.16, "refractive_index_at_589_nm_by_polarisation": {"at 4° from c": 2.08, "nearly perpendicular to the bc plane": 2.19, "along b": 2.22}, "birefringence_at_long_wavelengths": 0.119, "birefringence_at_589_nm": 0.149, "abbe_number": 14, "onset_of_direct_absorption_at_1_per_μm_eV": 3.56, "onset_above_band_gap_eV": 0.14, "onset_of_direct_absorption_at_10_per_μm_eV": 3.75, "direct_absorption_at_589_nm_per_μm": 0, "efficiency_of_an_ideal_solar_cell_0.5_μm_thick_by_direct_absorption_percent": 0.9}, "ground_state": {"method": "r²SCAN+U", "program": "dft", "energy_above_hull_meV_per_atom": 57, "magnetic_order": "ferrimagnetic"}, "notes_on_the_results": {"notes": ["Every transition is moved up by 1.39 eV, which makes the least direct gap 3.54 eV, as in HSE06. The band gap in HSE06 is 3.42 eV, and without a phonon or the flip of a spin nothing is absorbed between the two.", "The transition across r²SCAN+U's least direct gap, at a point near k = (0.73, 0, −0.74), is weak: its Kane energy 2|p|²/m is 0.15 eV, as a mean over polarisations. The first transition at that point whose mean Kane energy is 1 eV or more lies 2.30 eV higher.", "Some polarisation reaches 1 per μm at 3.54 eV, and at 3.71 eV all of them do, a spread of 0.17 eV. The first polarisation lies along b and the last at 8° from c, 90° apart.", "Up to 11 eV, the mean ε₂, smoothed by 0.1 eV, has peaks of 5.9 at 5.2 eV, 1.7 at 7.3 eV and 3.4 at 9.6 eV.", "The remaining notes are on the crystal's structure and ground state.", "The crystal's relaxation began in space group P1 with 9 atoms in the primitive cell, and ended within 0.03 Å of the higher symmetry of space group Cm.", "Another structure of this formula, one from the Materials Project in space group Pnma, lies 55 meV per atom below the crystal.", "Its opposed Co moments are equal, as in an antiferromagnet, and it counts as ferrimagnetic only because no symmetry relates their sites."]}, "run_times": {"this_property": ["HSE06 single point with band energies (9 atoms, 4×4×4 k-mesh, bands at 5 k-points, spin-polarised): 42 s on 16 vCPUs (AMD EPYC).", "r²SCAN+U single point with independent-particle optics (9 atoms, 7×7×7 k-mesh, 90 bands, k·p interpolation between the k-points, spin-polarised): 1.8 min on 16 vCPUs (AMD EPYC).", "r²SCAN+U single point with independent-particle optics (9 atoms, 7×7×7 k-mesh, 1 k-point for the optics, 34 empty bands, spin-polarised): 70 s on 16 vCPUs (AMD EPYC).", "Together these used 58 vCPU-minutes."]}}